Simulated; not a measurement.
{"formula": "La2Cu2O5", "space_group": "P4_2/m", "property": "magnetic ground state among collinear orders", "method": {"name": "r²SCAN", "program": "dft", "known_error": "On insulators without a U in our tests, it told rightly whether a magnet has a net moment or is an antiferromagnet in 124 of 135, missed measured ordered moments by 0.4 μB on average, and gave an order to 9 of 22 that really have none. Its competing phases and elements may have used one too. Put on one zero, their energies agreed within 0.13 meV per atom in nine of ten, but about one magnetic run in fifty ended in another state."}, "notes": ["The moments are spins alone, and a site's is that within a sphere whose radius is about 0.4 of its atom's shortest bond.", "A label such as O2 counts that element's sites, in the structure's order."], "caution": "Some of these results are doubtful; see the notes after them.", "structure": {"cell": {"a": 6.639, "c": 5.548}, "sites": [["La", "4j", 0.1085, 0.268, 0], ["Cu", "4j", 0.4133, 0.6815, 0], ["O", "2e", 0, 0, 0.25], ["O", "8k", 0.2154, 0.5935, 0.2423]], "relaxed_in": "r²SCAN", "starting_structure": "a calculated one from the Alexandria database"}, "values": {"magnetic_order": "antiferromagnetic", "kind_of_order_is_decided_in_this_method": true, "net_moment_μB_per_formula_unit": 0.0, "site_moments_μB": {"Cu": [0.56, -0.56], "O2": [0.17, -0.17, 0.01, -0.01]}, "list_of_orders": [{"order": "the ground state's order (spins opposed in none of the Cu–Cu pairs at 2.64 Å, half at 3.34 Å, all at 4.41 Å and all at 5.55 Å)", "energy_meV_per_magnetic_atom": -28}, {"order": "spins opposed in all of the Cu–Cu pairs at 2.64 Å, half at 3.34 Å, all at 4.41 Å and all at 5.55 Å", "energy_meV_per_magnetic_atom": -27}, {"order": "spins opposed in none of the Cu–Cu pairs at 2.64 Å, half at 3.34 Å, none at 4.41 Å and all at 5.55 Å", "energy_meV_per_magnetic_atom": -22}, {"order": "spins opposed in all of the Cu–Cu pairs at 2.64 Å, half at 3.34 Å, none at 4.41 Å and all at 5.55 Å", "energy_meV_per_magnetic_atom": -21}, {"order": "parallel spins", "energy_meV_per_magnetic_atom": 0}]}, "ground_state": {"method": "r²SCAN", "program": "dft", "energy_above_hull_meV_per_atom": 25}, "notes_on_the_results": {"notes": ["By their coarse meshes of k-points, the list's energies can be several meV off.", "Another structure of this formula, a measured one (COD 2005541) in space group Pbam, lies 10 meV per atom below the crystal.", "Spins are parallel out to 2.67 Å, and opposed in half of the Cu–Cu pairs at 3.36 Å and in all at 4.38 Å.", "This is the lowest state found from 12 collinear starts. The list's distances and energies, per Cu, are from rougher runs with fewer k-points, on the structure relaxed from parallel spins. With the two compared states relaxed and with the full k-points, this state lies 31 meV per Cu below parallel spins. The list leaves out further states, from −16.9 up.", "Without a U, the gap in r²SCAN of a compound with moments on an open d shell can be several times too narrow."]}}